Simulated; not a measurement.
{"formula": "Rb2YbMgSb2", "space_group": "P-4m2", "property": "refractive index and optical absorption", "method": {"name": "r²SCAN with spin–orbit coupling, by independent particles, with the shift that would give HSE06's gap without the coupling, and without excitons, local fields or phonons", "program": "dft"}, "notes": ["Optical spectrum by independent particles, in the DFT code with r²SCAN and spin–orbit coupling, on the structure that r²SCAN+rVV10 relaxed, without excitons, local fields or phonons. Each transition is smeared by 0.1 eV, which limits how well an onset is placed.", "The remaining notes are on the crystal's structure and ground state.", "r²SCAN binds trivalent Yb too weakly, by about 0.6 eV for each Yb atom beyond its usual error, and divalent YbCl₂ by 0.4, in our tests against measurement.", "r²SCAN puts ytterbium's filled 4f states too high, so the real gap may be much wider than r²SCAN's.", "The ground state's two gaps alone don't show whether spin–orbit coupling has inverted the bands.", "With spin–orbit coupling a gap in r²SCAN+rVV10 is usually too narrow, unless the bands are inverted, so it needn't be nearer the real one than the gap without."], "caution": "Some of these results are doubtful; see the notes after them.", "structure": {"cell": {"a": 5.053, "c": 8.525}, "sites": [["Rb", "2g", 0, 0.5, 0.3593], ["Yb", "1a", 0, 0, 0], ["Mg", "1b", 0.5, 0.5, 0], ["Sb", "2g", 0, 0.5, 0.8039]], "relaxed_in": "r²SCAN+rVV10", "starting_structure": "a calculated one from the Open Quantum Materials Database"}, "values": {"refractive_index_at_589_nm": null, "onset_of_direct_absorption_at_1_per_μm_eV": null}, "ground_state": {"method": "r²SCAN+rVV10", "program": "dft", "energy_above_hull_meV_per_atom": 0, "magnetic_order": "none"}, "notes_on_the_results": {"notes": ["Since the unshifted direct gap with the coupling is so narrow, none of the figures in these notes is given as a value.", "Every transition is moved up by 1.24 eV, which without the coupling would make the least direct gap 1.60 eV, as in HSE06. The coupling narrows r²SCAN's least direct gap by 0.22 eV, to 0.14 eV, which the shift makes 1.38 eV. It narrows r²SCAN's band gap by 0.21 eV, and the same change turns the 1.56 eV in HSE06 into 1.35 eV.", "Averaged over polarisations, absorption reaches 1 per μm (10⁴ cm⁻¹) at 1.38 eV, which is 0.03 eV above the band gap of 1.35 eV, and 10 per μm at 1.53 eV. At 589 nm (2.10 eV) it is 18 per μm.", "Up to 8 eV, the mean ε₂, smoothed by 0.1 eV, has peaks of 5.7 at 1.7 eV and 13 at 4.7 eV.", "With the ions held, the mean permittivity is 7.19 in the static limit, for a long-wave index of 2.68 and a birefringence of 0.161. At 589 nm the mean refractive index is 2.21 (2.20 across c and 2.26 along c), with a birefringence of 0.065. That photon's energy lies above the direct gap, so the index there is the real part of a complex one, and can change fast with the wavelength. The mean index doesn't rise from 656 nm to 486, where it is 2.60 and 2.36, so it has no Abbe number.", "Sunlight (AM1.5G) offers 34.6 mA/cm² above the band gap of 1.35 eV, of which a film 500 nm thick on a mirror, with no reflection at its front, absorbs 33.5. With only the radiative loss of a perfect absorber with that gap, the film's efficiency would be 32.6%.", "Without the coupling, by the same functional and shift, absorption would reach 1 per μm at 1.69 eV, which is 0.13 eV above its band gap of 1.56 eV; at 589 nm the absorption would be 10 per μm and the index 2.81; the film's efficiency would be 27.1%.", "The shift exceeds the unshifted direct gap with the coupling, so the strength of the absorption near the edge is uncertain. With the coupling the unshifted direct gap is under 0.15 eV. In this sum one k-point at so narrow a gap stands for its whole cell of the mesh, or is missed, so the absorption near the edge and the permittivity can be out several times over. r²SCAN misplaces the f levels of Yb, so the transitions from or to them are unreliable."], "on_the_method": {"known_error": "Our tests don't cover a spectrum that fails its checks."}}, "run_times": {"this_property": ["r²SCAN single point, 2 runs (6 atoms): 6 s (75 k-points) and 15 s (192 k-points) on 4 vCPUs.", "r²SCAN single point with band energies, 2 runs (6 atoms, 100 k-points): 13 s (bands at 14 k-points) and 25 s (bands at 65 k-points) on 4 vCPUs (Intel Xeon).", "HSE06 single point with band energies (6 atoms, 64 k-points, bands at 2 k-points): 75 s on 16 vCPUs (Intel Xeon).", "r²SCAN+SOC single point with band energies (6 atoms, 64 k-points, with a search for the band edges over many further k-points): 11 s on 16 vCPUs (Intel Xeon).", "r²SCAN+SOC ground state and band symmetries (6 atoms, 144 k-points): 44 s on 16 vCPUs (Intel Xeon).", "r²SCAN+SOC single point with independent-particle optics (6 atoms, 128 k-points, 8,192-point k-mesh for the optics, 86 empty bands): 24 min on 32 vCPUs (Intel Xeon).", "r²SCAN single point with independent-particle optics (6 atoms, 128 k-points, 8,192-point k-mesh for the optics, 84 bands): 76 s on 16 vCPUs (Intel Xeon).", "r²SCAN single point with independent-particle optics (6 atoms, 150 k-points, 75-point k-mesh for the optics, 84 bands, k·p interpolation between the k-points): 34 s on 4 vCPUs (Intel Xeon).", "Together these used 14 vCPU-hours."]}}